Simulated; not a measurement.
{"formula": "CaAl", "space_group": "Cmcm", "property": "relaxed structure and formation energy", "method": {"name": "r²SCAN", "program": "dft", "known_error": "On alloys and other crystals with few anions or none in our tests, it missed measured formation enthalpies by 0.05 eV per atom and volumes by 1.5% on average. Its competing phases and elements may have used any of our builds. Put on one zero, their energies agreed within 0.13 meV per atom in nine of ten, but about one magnetic run in fifty ended in another state."}, "notes": ["A learned potential took the relaxation's first steps, and DFT finished it. No distortion of lower symmetry was looked for, except any that an order of spins or orbitals brings, so the crystal may be unstable against one.", "The hull is built from a list of measured and predicted phases of these elements, in the same method. Most of those were relaxed by a learned potential and then loosely by DFT, which in a few left the potential's cell as it was.", "The states at the Fermi level are averaged over about 0.1 eV.", "A label such as Al1 counts that element's sites, in the structure's order.", "The formation energy is relative to fcc Ca and fcc Al."], "values": {"formation_energy_eV_per_atom": -0.265, "energy_above_hull_meV_per_atom": 25, "cohesive_energy_eV_per_atom": 3.1, "band_gap_eV": 0.0, "states_at_fermi_level_per_eV_per_atom": 0.61, "unenhanced_sommerfeld_coefficient_mJ_per_K2_per_mol_of_atoms": 1.43, "density_g_per_cm3": 2.16, "volume_Å3_per_atom": 25.77, "magnetic_order": "none", "dimensions_of_bonding": 3, "is_polar": false, "nearest_neighbours_Å": {"Al–Al": 2.7, "Ca–Al": 3.22}, "neighbours": {"Ca": "8 Al at 3.22 to 3.53 Å and 5 Ca (1 at 3.43, 2 at 3.45 and 2 at 3.68 Å)", "Al1": "4 Al (2 at 2.70 and 2 at 2.83 Å) and 8 Ca (4 at 3.48 and 4 at 3.53 Å) [icosahedron]", "Al2": "2 Al at 2.70 Å (63° apart) and 8 Ca (4 at 3.22 and 4 at 3.33 Å)"}, "lowest_mixture_of_other_formulas": [{"formula": "Ca4Al5", "space_group": "P6_3/mmc", "share_of_atoms": 0.804, "formation_energy_eV_per_atom": -0.315, "structure_is_by_analogy": true}, {"formula": "Ca8Al3", "space_group": "P-1", "share_of_atoms": 0.196, "formation_energy_eV_per_atom": -0.185, "structure_is_from": "the Materials Project"}], "energy_above_that_mixture_meV_per_atom": 25}, "structure": {"cell": {"a": 9.465, "b": 7.696, "c": 5.66}, "sites": [["Ca", "8g", 0.1813, 0.3472, 0.25], ["Al", "4a", 0, 0, 0], ["Al", "4c", 0, 0.701, 0.25]], "relaxed_in": "r²SCAN", "before_relaxation": {"source": "a calculated one from the Alexandria database", "space_group": "Cmcm", "cell": {"a": 9.481, "b": 7.688, "c": 5.683}, "sites": [["Ca", "8g", 0.1814, 0.3468, 0.25], ["Al", "4a", 0, 0, 0], ["Al", "4c", 0, 0.6983, 0.25]]}}, "notes_on_the_results": {"notes": ["Another structure of this formula, one built by analogy with a form of EuAl, in space group Pmmn, lies 25 meV per atom below the crystal. That structure has a formation energy of −0.289 eV per atom and 26.1 Å³ per atom, and is listed with 20 atoms in its primitive cell. On its own mesh of k-points, that structure's gap is zero in r²SCAN.", "No lower state came from starting with parallel or opposed spins. The first, coarse run had moments, which died in the relaxation."]}, "run_times": {"relaxation_and_ground_state": ["The learned potential PET-MAD, first guess at the structure, which DFT may not use (8 atoms): 20 s on 4 vCPUs (AMD EPYC).", "r²SCAN single point, 8 runs (8 atoms): from 9 s (48 k-points, spin-polarised) to 41 s (160 k-points, spin-polarised, light settings) on 4 vCPUs (Intel Xeon), summing to 3.0 min.", "r²SCAN single point, 2 runs (16 atoms, 80 k-points, spin-polarised, light settings): 5 to 22 s each on 16 vCPUs.", "r²SCAN relaxation, 3 runs (8 atoms): from 6 s (448 k-points, 4 steps) to 15 s (180 k-points, spin-polarised, 5 steps) on 16 vCPUs, summing to 29 s.", "r²SCAN single point with band energies (8 atoms, 240 k-points, bands at 197 k-points): 5 s on 16 vCPUs (AMD EPYC).", "Together these used 30 vCPU-minutes."]}}